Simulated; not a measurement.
{"material": "amorphous Ge₁₆Te₆₃Se₂₁", "family": "selector and phase-change alloys", "design": {"base": "Te", "second": "Se", "second_percent": 21, "third": "Ge", "third_percent": 16, "fourth": null, "fourth_percent": 0}, "nominal_atomic_percent": {"Ge": 16.0, "Se": 21.0, "Te": 63.0}, "method": "One cell of this glass, which learned potentials quenched from the melt and DFT then relaxed. One cell's values scatter about the glass's. The melts were cooled under a load, which was chosen to bring six trial glasses near their measured densities. So fast a quench leaves more disorder than a real glass has, and the composition may really crystallise or unmix. VASP then calculated the cells in r²SCAN+rVV10 at one k-point, without spin. A learned potential proposes how the ions follow a strain or a field, and directions in which it slides are pinned. That can leave one cell's modulus a fifth too high. The moduli are Voigt's averages, an upper bound. Neighbours are counted within 0.4 Å of the sum of their covalent radii but not across four-membered rings, and their means are over the atoms. The mean bond length averages each kind of bond's median. The formation energy is from the elements' crystals and molecules, with no correction. The electrons' responses are plain r²SCAN's. The spectrum is of independent electrons on a finer mesh, with the empty bands raised by HSE06's shift. Tauc's line is fitted where α is 100,000 to 400,000 per cm. The index is at 1550 nm, from that spectrum alone. The index leaves out the defects' absorption, below the Tauc gap or under 0.25 eV in r²SCAN. A nearly gapless cell's index can be a fifth from the others'.", "check_against_measurements": {"summary": "Against measurements on chalcogenide films and glasses, this method's mean error, and its root-mean-square error in a change, were: density 3% low and 4% (32 cases, and 1 with no value); Young's modulus 14% low and 20% (32 cases); index 7% high and 11% (18 cases); dielectric constant κ 4% high and 24% (8 cases, and 2 with no value); Tauc gap 22% low and 29% (27 cases). Over amorphous materials of all sorts, they were 1% high and 2% for 50 bond lengths, and 1% high and 13% for 53 coordination numbers. Between like materials the Tauc gap did no better than predicting no change. There were too few cases to judge dielectric constant κ. No formation energy or thermal conductivity was compared.", "properties": {"density": {"bar": "met", "least_change_taken_as_resolved": "10%"}, "Young's modulus": {"bar": "missed, with an error in a change of 20%, against a bar of 13% and 44% for predicting no change", "least_change_taken_as_resolved": "22%"}, "refractive index": {"bar": "missed, with an error in a change of 11%, against a bar of 3.5% and 22% for predicting no change", "least_change_taken_as_resolved": "13%"}, "mean bond length": {"bar": "missed, with an error in a change of 2.7% among films, against a bar of 2% and 22% for predicting no change", "least_change_taken_as_resolved": "4%"}, "mean coordination number": {"bar": "missed, with an error in a change of 13% (15% among films), against a bar of 10% and 69% for predicting no change", "least_change_taken_as_resolved": "17%"}}, "failed": {"Tauc gap, between like materials": "an error in a change of 29%, against a bar of 9% and 24% for predicting no change"}}, "atoms_in_the_cell": {"Ge": 16, "Se": 21, "Te": 63}, "density_g_per_cm3": 5.134, "youngs_modulus_gpa": 16.306, "mean_coordination": 2.34, "mean_bond_length_angstrom": 2.619, "formation_energy_ev_per_atom": 0.015, "bulk_modulus_gpa": 12.6, "shear_modulus_gpa": 6.348, "failures": [], "structure_from_the_learned_potential": {"cubic_cell_side_angstrom": 15.018, "positions_angstrom": {"Ge": [[14.41, 6.108, 10.775], [13.908, 9.203, 13.21], [3.455, 12.925, 4.102], [4.274, 3.473, 12.95], [12.374, 8.769, 9.767], [10.162, 2.87, 11.32], [7.163, 3.067, 11.958], [2.614, 1.221, 2.582], [2.372, 13.104, 9.492], [12.208, 6.438, 14.672], [6.124, 0.049, 2.669], [8.27, 2.004, 4.486], [6.155, 3.877, 7.072], [1.302, 4.325, 13.516], [9.51, 3.132, 7.725], [14.711, 0.011, 9.39]], "Se": [[4.944, 13.061, 2.251], [6.901, 3.917, 4.787], [13.221, 8.593, 0.372], [8.579, 1.147, 11.738], [5.095, 2.735, 10.834], [0.418, 10.891, 13.805], [3.16, 5.554, 12.646], [11.379, 3.512, 13.237], [7.382, 2.282, 8.333], [6.332, 3.617, 14.118], [4.799, 1.876, 1.888], [2.733, 0.102, 4.689], [0.398, 7.594, 12.308], [6.887, 0.122, 4.925], [8.692, 4.739, 11.2], [11.277, 2.563, 9.239], [12.054, 9.86, 11.886], [0.066, 12.691, 8.87], [2.52, 2.317, 14.061], [0.153, 5.344, 0.35], [10.231, 1.834, 5.833]], "Te": [[9.692, 7.602, 14.246], [3.891, 14.266, 7.762], [7.387, 9.693, 11.273], [11.332, 12.308, 9.445], [6.299, 6.754, 10.473], [3.732, 8.713, 13.648], [14.765, 9.37, 8.843], [8.013, 12.092, 12.66], [12.533, 14.879, 10.88], [8.891, 2.404, 1.976], [10.595, 14.287, 13.605], [14.68, 3.72, 7.549], [3.745, 6.89, 1.35], [7.253, 11.922, 8.791], [12.768, 12.94, 14.622], [3.807, 9.521, 8.283], [14.57, 14.96, 3.479], [12.903, 7.285, 5.905], [0.577, 12.106, 5.828], [11.846, 5.513, 2.168], [11.948, 11.353, 3.612], [8.193, 14.878, 1.127], [2.929, 6.183, 5.929], [1.955, 0.301, 10.795], [1.485, 11.461, 3.234], [3.649, 4.977, 3.485], [3.564, 7.187, 9.708], [9.304, 13.562, 8.064], [12.707, 1.476, 14.065], [10.112, 10.282, 14.96], [7.79, 11.245, 1.012], [11.965, 6.24, 10.056], [0.677, 6.739, 8.544], [5.586, 9.665, 3.889], [8.086, 7.022, 1.794], [14.653, 7.361, 3.636], [9.695, 5.625, 6.986], [8.076, 10.839, 3.775], [3.388, 11.03, 10.652], [1.161, 7.864, 0.926], [13.813, 3.015, 1.054], [4.821, 12.153, 6.226], [3.919, 10.97, 0.169], [6.805, 6.357, 7.713], [14.85, 3.641, 11.434], [2.925, 12.937, 13.45], [13.259, 10.644, 5.968], [5.037, 14.676, 13.586], [2.163, 3.635, 9.128], [6.46, 7.055, 4.201], [6.246, 13.659, 11.151], [12.008, 0.518, 2.683], [10.337, 7.576, 3.313], [3.743, 2.969, 6.873], [1.32, 3.343, 3.408], [1.007, 14.755, 1.112], [12.223, 4.608, 5.808], [6.477, 8.157, 13.456], [14.65, 1.022, 6.983], [1.87, 8.499, 4.917], [14.257, 12.881, 12.288], [10.925, 13.736, 4.52], [10.469, 9.721, 8.36]]}}, "structure_relaxed_by_dft": {"cubic_cell_side_angstrom": 15.2, "positions_angstrom": {"Ge": [[14.696, 6.02, 10.748], [13.96, 8.984, 13.361], [3.454, 13.293, 4.234], [4.449, 3.539, 12.981], [12.654, 8.706, 9.853], [10.41, 2.964, 11.18], [7.385, 3.122, 11.938], [2.558, 1.372, 2.692], [2.359, 13.314, 9.71], [11.992, 6.332, 15.002], [6.087, 0.167, 2.687], [8.385, 2.133, 4.424], [6.451, 4.006, 7.133], [1.431, 4.334, 13.525], [9.751, 3.157, 7.612], [14.762, 15.11, 9.625]], "Se": [[4.88, 13.35, 2.326], [7.161, 4.116, 4.835], [13.229, 8.403, 0.355], [8.894, 1.25, 11.852], [5.271, 2.798, 10.847], [0.21, 10.77, 13.878], [3.307, 5.629, 12.8], [11.73, 3.799, 12.99], [7.637, 2.268, 8.258], [6.535, 3.613, 14.114], [4.721, 1.963, 1.863], [2.731, 0.296, 4.812], [0.325, 7.373, 12.517], [6.952, 0.287, 4.911], [8.865, 4.779, 11.069], [11.492, 2.492, 9.116], [12.07, 9.474, 12.048], [0.05, 12.777, 9.13], [2.69, 2.347, 14.063], [0.19, 5.025, 0.271], [10.425, 1.905, 5.675]], "Te": [[9.636, 7.625, 14.479], [3.893, 14.516, 7.987], [7.389, 10.372, 11.164], [11.482, 12.257, 9.616], [6.406, 7.096, 11.153], [3.663, 8.936, 13.879], [15.117, 9.393, 9.251], [8.237, 12.61, 12.504], [12.606, 14.977, 11.082], [8.806, 2.546, 1.874], [10.856, 14.8, 14.146], [15.162, 3.607, 7.492], [3.725, 6.989, 1.385], [7.473, 11.485, 8.488], [13.023, 13.373, 15.027], [4.109, 9.867, 8.676], [14.61, 0.089, 3.708], [13.102, 7.391, 6.059], [0.724, 12.325, 6.149], [11.609, 5.518, 2.412], [12.544, 11.055, 3.716], [8.172, 15.166, 1.146], [3.023, 6.394, 5.9], [1.778, 0.281, 11.062], [1.471, 11.797, 3.469], [3.741, 5.065, 3.493], [3.859, 7.487, 10.063], [9.306, 13.533, 8.457], [12.855, 1.725, 14.025], [10.359, 10.189, 0.172], [8.014, 11.416, 0.864], [12.29, 6.139, 9.836], [0.906, 6.83, 8.658], [5.473, 9.94, 3.7], [8.052, 7.048, 2.062], [14.757, 7.406, 3.801], [9.82, 5.714, 6.992], [7.981, 11.178, 3.656], [3.525, 11.404, 11.022], [1.033, 7.371, 0.805], [13.108, 2.808, 1.294], [4.868, 12.536, 6.328], [3.689, 11.193, 0.223], [7.074, 6.334, 8.021], [0.107, 3.573, 11.379], [2.695, 13.201, 13.694], [13.613, 10.77, 6.236], [4.923, 14.855, 13.937], [2.429, 3.715, 8.913], [6.314, 7.377, 4.274], [6.298, 14.385, 11.654], [12.013, 0.107, 2.713], [10.338, 7.818, 3.386], [4.068, 3.105, 6.698], [1.368, 3.52, 3.583], [0.876, 15.154, 1.276], [12.463, 4.714, 5.78], [6.395, 8.452, 13.73], [14.869, 0.868, 7.172], [1.863, 8.621, 4.82], [14.161, 12.719, 12.524], [10.903, 13.182, 4.254], [10.779, 9.73, 8.412]]}}, "run_times": ["melt and quench on a learned NEP in LAMMPS, and an anneal on PET-MAD-S 1.6, 6 runs (100 atoms): 1,037 to 1,092 s each on 4 vCPUs (AMD EPYC, Intel Xeon).", "r²SCAN+rVV10 relaxation in VASP, 6 runs (100 atoms): 972 to 3,131 s each on 16 vCPUs (AMD EPYC, Intel Xeon).", "a step, with no result, 4 runs: 88 to 9,044 s each on 16 vCPUs (AMD EPYC).", "r²SCAN+rVV10 elastic constants in VASP, 6 runs (100 atoms): 927 to 1,927 s each on 16 vCPUs (AMD EPYC, Intel Xeon).", "HSE06 levels in VASP, 4 runs (100 atoms): 213 to 270 s each on 16 vCPUs (AMD EPYC).", "r²SCAN optical spectrum in VASP, 4 runs (100 atoms): 425 to 812 s each on 16 vCPUs (AMD EPYC, Intel Xeon)."]}